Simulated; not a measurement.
{"formula": "USCl3", "space_group": "Imma", "property": "electric field gradients and quadrupole couplings", "method": {"name": "r²SCAN+rVV10", "program": "dft", "known_error": "In our tests on 74 crystals, none a known magnet or with a U, 83 quadrupole couplings lay typically 10% from the measured ones, but small ones can be far off, and in four salts with nearly degenerate d orbitals Fe's Mössbauer splittings were mostly 1.6 to 3 times too large."}, "notes": ["The gradients are for atoms at rest. Vzz is the tensor's principal value of largest size. A coupling is the size of eQVzz/h, for the isotope's tabulated quadrupole moment Q (Stone, IAEA, INDC(NDS)-0833, 2021). A site's number counts its element's sites in the structure's order.", "Spin–orbit coupling is left out, which can move the gradients at and beside U. In our tests it moved some heavy elements' by next to nothing, and Bi's in Bi₂Se₃ by over half.", "The gradients are those of the magnetic state, whose order, uneven filling of the orbitals or slight distortion can give a site a gradient or an asymmetry that the structure's symmetry forbids. Where it makes a site's atoms differ, the largest is given. An NQR line leaves out the hyperfine field of that order, which would split it.", "The remaining notes are on the crystal's structure and ground state.", "A partly filled 5f shell has several states in r²SCAN, and a calculation can end in one that is up to 0.1 eV per atom above the lowest, with another gap and another ranking of the magnetic orders. In our tests against measurement, r²SCAN bound uranium's fluorides and chlorides too strongly, by 0.06 to 0.24 eV per atom, and most at its highest valences.", "The ground state's moments on uranium are the spins alone, without the orbital moments that spin–orbit coupling brings. The real moments on uranium, and their order, may be quite different, or they may vanish.", "r²SCAN puts the filled 5f levels of uranium too high and the empty ones too low, so the real gap may be much wider than r²SCAN's, as it was by 1.5 to 2 eV in our tests of three dioxides.", "With spin–orbit coupling a gap in r²SCAN+rVV10 is usually too narrow, so it needn't be nearer the real one than the gap without.", "r²SCAN+rVV10 can choose the wrong magnetic order, or give one to a crystal that really has none."], "structure": {"cell": {"a": 8.015, "b": 8.616, "c": 8.245}, "sites": [["U", "4c", 0.25, 0.25, 0.25], ["S", "4e", 0, 0.25, 0.0582], ["Cl", "4e", 0, 0.25, 0.4665], ["Cl", "8g", 0.25, 0.5389, 0.25]], "relaxed_in": "r²SCAN+rVV10", "starting_structure": "a calculated one from the Alexandria database"}, "values": {"sites": {"U": {"Vzz_1e21_V_per_m2": null}, "S": {"Vzz_1e21_V_per_m2": -2.95, "asymmetry": 0.34, "isotope": "33S", "quadrupole_coupling_size_MHz": 4.94, "highest_NQR_line_MHz": 2.52}, "Cl1": {"Vzz_1e21_V_per_m2": -5.98, "asymmetry": 0.54, "Vzz_axis": "along b", "isotope": "35Cl", "quadrupole_coupling_size_MHz": 11.8, "highest_NQR_line_MHz": 6.19}, "Cl2": {"Vzz_1e21_V_per_m2": 4.14, "asymmetry": 0.72, "Vzz_axis": "along b (towards a neighbouring U)", "isotope": "35Cl", "quadrupole_coupling_size_MHz": 8.19, "highest_NQR_line_MHz": 4.43}}}, "ground_state": {"method": "r²SCAN+rVV10", "program": "dft", "energy_above_hull_meV_per_atom": 143, "magnetic_order": "antiferromagnetic"}, "notes_on_the_results": {"notes": ["In 10²¹ V/m², Vzz comes out as +41.8 (asymmetry 0.23) at U. That isn't given as a value, since the f shell may be partly filled, and this calculation can't be relied on for which of its orbitals are filled.", "By Löwdin's projections, Cl1's p orbital along the axis of Vzz holds 1.82 electrons, and the two across it 1.70 each on average; Cl2's p orbital along the axis of Vzz holds 1.67 electrons, and the two across it 1.78 each on average. These counts move charge from anions to cations, so they compare only between sites with like neighbours, and to about 0.03 electron. In our tests an imbalance of under 0.2 electron followed the gradient poorly."]}, "run_times": {"this_property": ["r²SCAN+rVV10 single point with electric field gradients (20 atoms, 96 k-points, spin-polarised): 66 s on 16 vCPUs (Intel Xeon).", "r²SCAN+rVV10 single point (20 atoms, 96 k-points, spin-polarised): 74 s on 16 vCPUs (Intel Xeon).", "Together these used 37 vCPU-minutes."]}}